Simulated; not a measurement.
{"formula": "Sc2S3", "space_group": "C2/m", "property": "point defect", "of": {"defect": "Mg on Sc's site", "site": ["Sc", "2d", 0, 0.5, 0.5]}, "method": {"name": "DD-RSH-CAM supercell at one k-point, with the atoms held where r²SCAN left them after a search in PBEsol, and corrected for its size", "program": "VASP 6.6.1, with our DFT code for the band gap and the permittivities, and pydefect 0.10.1 for the correction", "known_error": "Four deep acceptors' levels were 0.4 to 1.2 eV deeper than measured."}, "notes": ["This Mg has no valence electron left to give once the defect's charge is −1, so at +1 the further holes are on the host's atoms. Only the nearest neighbours are listed, so longer bonds may be left out.", "The remaining notes are on the crystal's structure and ground state.", "The gap in r²SCAN is typically 20 to 30% too narrow, by our tests."], "caution": "Some of these results are doubtful; see the notes after them.", "structure": {"cell": {"a": 6.404, "b": 11.076, "c": 6.37, "beta": 109.55}, "sites": [["Sc", "2a", 0, 0, 0], ["Sc", "2d", 0, 0.5, 0.5], ["Sc", "4g", 0, 0.3328, 0], ["S", "4i", 0.2622, 0, 0.7556], ["S", "8j", 0.2487, 0.338, 0.7595]], "relaxed_in": "r²SCAN", "starting_structure": "a calculated one from the Materials Project"}, "values": {"host_band_gap_eV": 2.29, "stable_charges": [1, -1], "further_charges_may_be_stable": true, "transition_levels": [{"charges": "+1/-1", "above_valence_band_eV": 0.26, "below_conduction_band_eV": 2.03}]}, "ground_state": {"method": "r²SCAN", "program": "our DFT code", "energy_above_hull_meV_per_atom": 0, "magnetic_order": "none"}, "notes_on_the_results": {"notes": ["Charges from +1 to −1 were calculated, in a supercell of 50 atoms whose images lie 10.4 Å apart. There, at one mean-value k-point, away from Γ, VASP relaxed eleven defect structures with PBEsol, and then, with r²SCAN, the best at each charge that the defect held. A relaxation stops, often at its first step in the second functional, once it is predicted to gain under 4 meV more in the first or 8 meV in the second, and that gain is counted. One that runs out of steps may have up to 50 meV left. The size correction (after Kumagai and Oba) uses a static permittivity of 20 to 22 by axis. Of three sites it is on the one that is lowest at a charge of −1, by 0.12 and 0.18 eV in PBEsol. Its other charges were started only there, and on another site its levels may differ.", "VASP then ran DD-RSH-CAM on three of the defect's structures and on the perfect cell, with the atoms held. Those are the states that were stable in r²SCAN or might become so, and the hybrid hasn't tested any other charge. The valence-band top is the perfect cell's highest level, moved by r²SCAN's step from its k-point to the true top, and the gap of 2.3 eV is DD-RSH-CAM's by our DFT code. DD-RSH-CAM's share of exact exchange falls from 100% at short range to 14% at long range, which is the inverse of the crystal's electronic permittivity, and is half way between at 0.4 Å.", "As the Fermi level rises through the gap, the defect's charge goes from +1 to −1. (+1/−1) lies 0.26 eV above the valence-band top and 2.03 eV below the conduction-band bottom. It takes more than one electron at once (negative U), and there the charge 0 lies 0.24 eV higher by a hydrogen-like estimate.", "Counting from the valence-band top, the study from r²SCAN's energies, in HSE06's gap of 1.9 eV, has (0/−1) shallow, about 0.018 eV from the valence-band top by a hydrogen-like model.", "At a charge of −1, it has 6 S at 2.60 Å, where Sc had 6 S at 2.59 Å. At a charge of +1, it has 6 S at 2.38 to 2.78 Å, where Sc had 6 S at 2.59 Å, and lies 0.5 Å off the site, and 2 S atoms have moved 0.7 Å towards the defect's site, and two S have formed a bond of 2.16 Å.", "In DD-RSH-CAM some of the charge is in a band at a charge of 0, so that state is left out.", "A charge of 0 came out stable in r²SCAN, and here its energy is only an estimate, so the level that skips it may be false.", "Another form of this crystal is 4 meV per atom lower, so this one may be unstable to a distortion that this supercell can't hold."]}, "run_times": {"this_property": ["Our DFT code, r²SCAN DFPT permittivity and Born charges with their ground state (10 atoms, 80 k-points, further k-points of its own for the field's response): 30 s on 16 vCPUs (AMD EPYC).", "Our DFT code, RPA@r²SCAN dielectric matrix at one q-point with its ground state (10 atoms, 3 k-points, 888 empty bands, 150 eV screening cutoff): 13 s on 16 vCPUs (AMD EPYC).", "Our DFT code, DD-RSH-CAM single point (10 atoms, 80 k-points): 81 s on 16 vCPUs (AMD EPYC).", "Our DFT code, DD-RSH-CAM's screened stand-in single point with band energies (10 atoms, 80 k-points, bands at 2 k-points): 1.9 min on 16 vCPUs (AMD EPYC).", "Our DFT code, r²SCAN single point (10 atoms, 36 k-points): 8 s on 4 vCPUs (AMD EPYC).", "Our DFT code, HSE06 single point with band energies (10 atoms, 80 k-points, bands at 2 k-points): 86 s on 16 vCPUs (AMD EPYC).", "Our DFT code, r²SCAN single point with band energies (10 atoms, 100 k-points, bands at 4 k-points): 8 s on 4 vCPUs (AMD EPYC).", "Our DFT code, r²SCAN DFPT Γ-point phonons, permittivity and Born charges with their ground state (10 atoms, 80 k-points, further k-points of its own for the field's response): 44 s on 16 vCPUs (AMD EPYC).", "pydefect, finite-size charge corrections, 18 runs: 2 to 3 s each on 4 vCPUs (AMD EPYC), summing to 41 s.", "Its runs, timed or not, include those on the perfect crystal, and the semilocal search for the defect's structures."]}}